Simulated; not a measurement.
{"material": "amorphous Be₀.₇Si₀.₃O₁.₃ on GaN", "family": "amorphous insulators on GaN and silicon carbide", "design": {"channel": "GaN", "host": "Be", "guest": "Si", "share": 0.3, "nitrogen": 0}, "what": "one periodic stack of amorphous Be₀.₇Si₀.₃O₁.₃ and GaN(0001), with two interfaces", "formula": "Be42Ga120H18N120O87Si18", "method": "Quenched from the melt with the learned potential PET-MAD, and partly relaxed in r²SCAN with the channel's inner planes held. The barriers use this stack's line-up, HSE06 edges for the channel, and dielectric-dependent PBE0 edges for the vibrating glass. The channel is two mirrored halves, whose backs are capped with hydrogen and face each other across a gap.", "check_against_measurements": {"summary": "Barriers for holes were compared with 18 photoemission values from three groups, mostly of simple oxides on GaN. A change of insulator within one group's values was 0.63 eV off, against 1.03 eV for predicting no change, but among the metal oxides alone it was hardly better than predicting no change. Barriers for electrons failed the same check (1.6 eV off, no better than no change), and oxynitrides, the interface's own dipole and the other properties are unchecked.", "properties": {"barrier for holes": {"bar": "missed, with an error in a change of 0.63 eV, where 0.5 was allowed and predicting no change gives 1.03", "least_change_taken_as_resolved": "0.65 eV"}}, "failed": {"barrier for electrons": "an error in a change of 1.63 eV, against a bar of 0.50 and 1.60 for predicting no change"}}, "known_limit": "Against 12 measured cases on GaN and SiC, ten of this method's conduction edges were within about 0.8 eV, as often high as low. MgO's was about 3 eV too low, and that of an oxide of Al and Ti 1.5 eV too high. So a change in the barrier for electrons between insulators was no better than predicting none.", "caveats": ["By our own rule, a cell is partly crystallised if its cations' strongest Bragg peak is over half a perfect crystal's. Glassy ones have 0.15 to 0.4 of it, and some lie between.", "The hybrid's gaps of these glasses can miss those of real films by about 2 eV either way. Silica's is 9.9 eV against a measured 8.9 (Afanas'ev and Stesmans, 2000), and MgO's barriers on GaN are 2.3 eV for holes and 0.1 for electrons, against a measured 1.2 and 2.8 (Supardan and colleagues, 2019)."], "quench_ps": 14.4, "partly_crystallised": false, "strongest_bragg_peak_of_the_cations": 0.201, "barriers_ev": {"electrons": 3.497, "holes": 1.906}, "r2scan_gap_at_one_k_point_ev": 1.768, "largest_force_left_ev_angstrom": 0.106, "structure_from_learned_potential": {"lattice_angstrom": [[9.567, 5.524, 0.0], [-9.567, 5.524, 0.0], [0.0, 0.0, 46.734]], "sites_fractional": [["Ga", 0.0002, 0.4992, 0.5979], ["Ga", 0.166, 0.8294, 0.6014], ["Ga", 0.0077, 0.0089, 0.6002], ["Ga", 0.171, 0.3371, 0.6017], ["Ga", 0.334, 0.6649, 0.5992], ["Ga", 0.3397, 0.1659, 0.598], ["Ga", 0.5057, 0.4948, 0.5999], ["Ga", 0.6715, 0.8287, 0.6002], ["Ga", 0.4976, 0.9951, 0.6008], ["Ga", 0.6704, 0.3332, 0.5972], ["Ga", 0.8367, 0.669, 0.6007], ["Ga", 0.835, 0.1651, 0.599], ["N", 0.167, 0.6655, 0.5855], ["N", 0.3311, 0.993, 0.5864], ["N", 0.1751, 0.1742, 0.5864], ["N", 0.3388, 0.4995, 0.5876], ["N", 0.5043, 0.8301, 0.5869], ["N", 0.5052, 0.332, 0.5839], ["N", 0.6699, 0.6627, 0.5862], ["N", 0.8353, 0.998, 0.5865], ["N", 0.6655, 0.1619, 0.5869], ["N", 0.8359, 0.5033, 0.5861], ["N", 0.0033, 0.8374, 0.5879], ["N", 0.0037, 0.3336, 0.5859], ["Ga", 0.1669, 0.6672, 0.5443], ["Ga", 0.3328, 0.9984, 0.5448], ["Ga", 0.1679, 0.1682, 0.5447], ["Ga", 0.3338, 0.4994, 0.5452], ["Ga", 0.5009, 0.8329, 0.545], ["Ga", 0.5004, 0.3335, 0.5435], ["Ga", 0.667, 0.6659, 0.5447], ["Ga", 0.8335, 0.9993, 0.5448], ["Ga", 0.666, 0.1653, 0.5447], ["Ga", 0.8337, 0.5011, 0.5442], ["Ga", 0.0009, 0.8341, 0.5453], ["Ga", 0.0011, 0.3334, 0.5445], ["N", 0.0, 0.5, 0.5311], ["N", 0.1667, 0.8333, 0.5311], ["N", 0.0, 0.0, 0.5311], ["N", 0.1667, 0.3333, 0.5311], ["N", 0.3333, 0.6667, 0.5311], ["N", 0.3333, 0.1667, 0.5311], ["N", 0.5, 0.5, 0.5311], ["N", 0.6667, 0.8333, 0.5311], ["N", 0.5, 0.0, 0.5311], ["N", 0.6667, 0.3333, 0.5311], ["N", 0.8333, 0.6667, 0.5311], ["N", 0.8333, 0.1667, 0.5311], ["Ga", 0.0, 0.5, 0.4892], ["Ga", 0.1667, 0.8333, 0.4892], ["Ga", 0.0, 0.0, 0.4892], ["Ga", 0.1667, 0.3333, 0.4892], ["Ga", 0.3333, 0.6667, 0.4892], ["Ga", 0.3333, 0.1667, 0.4892], ["Ga", 0.5, 0.5, 0.4892], ["Ga", 0.6667, 0.8333, 0.4892], ["Ga", 0.5, 0.0, 0.4892], ["Ga", 0.6667, 0.3333, 0.4892], ["Ga", 0.8333, 0.6667, 0.4892], ["Ga", 0.8333, 0.1667, 0.4892], ["N", 0.1667, 0.6667, 0.4755], ["N", 0.3333, 1.0, 0.4755], ["N", 0.1667, 0.1667, 0.4755], ["N", 0.3333, 0.5, 0.4755], ["N", 0.5, 0.8333, 0.4755], ["N", 0.5, 0.3333, 0.4755], ["N", 0.6667, 0.6667, 0.4755], ["N", 0.8333, 1.0, 0.4755], ["N", 0.6667, 0.1667, 0.4755], ["N", 0.8333, 0.5, 0.4755], ["N", 0.0, 0.8333, 0.4755], ["N", 1.0, 0.3333, 0.4755], ["Ga", 0.1667, 0.6667, 0.4336], ["Ga", 0.3333, 1.0, 0.4336], ["Ga", 0.1667, 0.1667, 0.4336], ["Ga", 0.3333, 0.5, 0.4336], ["Ga", 0.5, 0.8333, 0.4336], ["Ga", 0.5, 0.3333, 0.4336], ["Ga", 0.6667, 0.6667, 0.4336], ["Ga", 0.8333, 1.0, 0.4336], ["Ga", 0.6667, 0.1667, 0.4336], ["Ga", 0.8333, 0.5, 0.4336], ["Ga", 0.0, 0.8333, 0.4336], ["Ga", 1.0, 0.3333, 0.4336], ["N", 0.0, 0.5, 0.4199], ["N", 0.1667, 0.8333, 0.4199], ["N", 0.0, 0.0, 0.4199], ["N", 0.1667, 0.3333, 0.4199], ["N", 0.3333, 0.6667, 0.4199], ["N", 0.3333, 0.1667, 0.4199], ["N", 0.5, 0.5, 0.4199], ["N", 0.6667, 0.8333, 0.4199], ["N", 0.5, 0.0, 0.4199], ["N", 0.6667, 0.3333, 0.4199], ["N", 0.8333, 0.6667, 0.4199], ["N", 0.8333, 0.1667, 0.4199], ["Ga", 0.0, 0.5, 0.3781], ["Ga", 0.1667, 0.8333, 0.3781], ["Ga", 0.0, 0.0, 0.3781], ["Ga", 0.1667, 0.3333, 0.3781], ["Ga", 0.3333, 0.6667, 0.3781], ["Ga", 0.3333, 0.1667, 0.3781], ["Ga", 0.5, 0.5, 0.3781], ["Ga", 0.6667, 0.8333, 0.3781], ["Ga", 0.5, 0.0, 0.3781], ["Ga", 0.6667, 0.3333, 0.3781], ["Ga", 0.8333, 0.6667, 0.3781], ["Ga", 0.8333, 0.1667, 0.3781], ["N", 0.1667, 0.6667, 0.3644], ["N", 0.3333, 1.0, 0.3644], ["N", 0.1667, 0.1667, 0.3644], ["N", 0.3333, 0.5, 0.3644], ["N", 0.5, 0.8333, 0.3644], ["N", 0.5, 0.3333, 0.3644], ["N", 0.6667, 0.6667, 0.3644], ["N", 0.8333, 1.0, 0.3644], ["N", 0.6667, 0.1667, 0.3644], ["N", 0.8333, 0.5, 0.3644], ["N", 0.0, 0.8333, 0.3644], ["N", 1.0, 0.3333, 0.3644], ["H", 0.3333, 1.0, 0.3426], ["H", 0.1667, 0.1667, 0.3426], ["H", 0.3333, 0.5, 0.3426], ["H", 0.5, 0.8333, 0.3426], ["H", 0.6667, 0.6667, 0.3426], ["H", 0.6667, 0.1667, 0.3426], ["H", 0.8333, 0.5, 0.3426], ["H", 0.0, 0.8333, 0.3426], ["H", 1.0, 0.3333, 0.3426], ["Ga", 0.9993, 0.5034, 0.9989], ["Ga", 0.1722, 0.8307, 0.0024], ["Ga", 0.9994, 0.0037, 0.0009], ["Ga", 0.1704, 0.3317, 0.0025], ["Ga", 0.3252, 0.6553, 0.0006], ["Ga", 0.325, 0.1575, 0.0011], ["Ga", 0.5008, 0.5021, 0.9986], ["Ga", 0.6608, 0.8292, 0.9985], ["Ga", 0.5027, 0.0001, 0.9997], ["Ga", 0.6727, 0.3334, 0.9996], ["Ga", 0.8359, 0.6749, 0.9994], ["Ga", 0.837, 0.1629, 0.0016], ["N", 0.1638, 0.6631, 0.0153], ["N", 0.3386, 0.9993, 0.0145], ["N", 0.165, 0.1638, 0.0162], ["N", 0.3373, 0.4983, 0.0153], ["N", 0.4926, 0.8294, 0.0128], ["N", 0.4993, 0.3295, 0.0104], ["N", 0.6666, 0.6666, 0.0138], ["N", 0.8278, 0.9926, 0.0144], ["N", 0.6677, 0.1657, 0.0142], ["N", 0.8317, 0.5041, 0.013], ["N", 0.006, 0.8368, 0.0134], ["N", 0.0011, 0.3359, 0.013], ["Ga", 0.1663, 0.6657, 0.0561], ["Ga", 0.3346, 1.0, 0.056], ["Ga", 0.1662, 0.166, 0.0567], ["Ga", 0.3346, 0.5003, 0.0561], ["Ga", 0.4991, 0.8328, 0.0549], ["Ga", 0.5002, 0.3335, 0.0544], ["Ga", 0.6666, 0.667, 0.0551], ["Ga", 0.8321, 0.9982, 0.0557], ["Ga", 0.6664, 0.1664, 0.0557], ["Ga", 0.8335, 0.5011, 0.0551], ["Ga", 0.0006, 0.8338, 0.0554], ["Ga", 0.0003, 0.3344, 0.0553], ["N", 0.0, 0.5, 0.0693], ["N", 0.1667, 0.8333, 0.0693], ["N", 0.0, 0.0, 0.0693], ["N", 0.1667, 0.3333, 0.0693], ["N", 0.3333, 0.6667, 0.0693], ["N", 0.3333, 0.1667, 0.0693], ["N", 0.5, 0.5, 0.0693], ["N", 0.6667, 0.8333, 0.0693], ["N", 0.5, 0.0, 0.0693], ["N", 0.6667, 0.3333, 0.0693], ["N", 0.8333, 0.6667, 0.0693], ["N", 0.8333, 0.1667, 0.0693], ["Ga", 0.0, 0.5, 0.1111], ["Ga", 0.1667, 0.8333, 0.1111], ["Ga", 0.0, 0.0, 0.1111], ["Ga", 0.1667, 0.3333, 0.1111], ["Ga", 0.3333, 0.6667, 0.1111], ["Ga", 0.3333, 0.1667, 0.1111], ["Ga", 0.5, 0.5, 0.1111], ["Ga", 0.6667, 0.8333, 0.1111], ["Ga", 0.5, 0.0, 0.1111], ["Ga", 0.6667, 0.3333, 0.1111], ["Ga", 0.8333, 0.6667, 0.1111], ["Ga", 0.8333, 0.1667, 0.1111], ["N", 0.1667, 0.6667, 0.1248], ["N", 0.3333, 1.0, 0.1248], ["N", 0.1667, 0.1667, 0.1248], ["N", 0.3333, 0.5, 0.1248], ["N", 0.5, 0.8333, 0.1248], ["N", 0.5, 0.3333, 0.1248], ["N", 0.6667, 0.6667, 0.1248], ["N", 0.8333, 1.0, 0.1248], ["N", 0.6667, 0.1667, 0.1248], ["N", 0.8333, 0.5, 0.1248], ["N", 0.0, 0.8333, 0.1248], ["N", 1.0, 0.3333, 0.1248], ["Ga", 0.1667, 0.6667, 0.1667], ["Ga", 0.3333, 1.0, 0.1667], ["Ga", 0.1667, 0.1667, 0.1667], ["Ga", 0.3333, 0.5, 0.1667], ["Ga", 0.5, 0.8333, 0.1667], ["Ga", 0.5, 0.3333, 0.1667], ["Ga", 0.6667, 0.6667, 0.1667], ["Ga", 0.8333, 1.0, 0.1667], ["Ga", 0.6667, 0.1667, 0.1667], ["Ga", 0.8333, 0.5, 0.1667], ["Ga", 0.0, 0.8333, 0.1667], ["Ga", 1.0, 0.3333, 0.1667], ["N", 0.0, 0.5, 0.1804], ["N", 0.1667, 0.8333, 0.1804], ["N", 0.0, 0.0, 0.1804], ["N", 0.1667, 0.3333, 0.1804], ["N", 0.3333, 0.6667, 0.1804], ["N", 0.3333, 0.1667, 0.1804], ["N", 0.5, 0.5, 0.1804], ["N", 0.6667, 0.8333, 0.1804], ["N", 0.5, 0.0, 0.1804], ["N", 0.6667, 0.3333, 0.1804], ["N", 0.8333, 0.6667, 0.1804], ["N", 0.8333, 0.1667, 0.1804], ["Ga", 0.0, 0.5, 0.2223], ["Ga", 0.1667, 0.8333, 0.2223], ["Ga", 0.0, 0.0, 0.2223], ["Ga", 0.1667, 0.3333, 0.2223], ["Ga", 0.3333, 0.6667, 0.2223], ["Ga", 0.3333, 0.1667, 0.2223], ["Ga", 0.5, 0.5, 0.2223], ["Ga", 0.6667, 0.8333, 0.2223], ["Ga", 0.5, 0.0, 0.2223], ["Ga", 0.6667, 0.3333, 0.2223], ["Ga", 0.8333, 0.6667, 0.2223], ["Ga", 0.8333, 0.1667, 0.2223], ["N", 0.1667, 0.6667, 0.236], ["N", 0.3333, 1.0, 0.236], ["N", 0.1667, 0.1667, 0.236], ["N", 0.3333, 0.5, 0.236], ["N", 0.5, 0.8333, 0.236], ["N", 0.5, 0.3333, 0.236], ["N", 0.6667, 0.6667, 0.236], ["N", 0.8333, 1.0, 0.236], ["N", 0.6667, 0.1667, 0.236], ["N", 0.8333, 0.5, 0.236], ["N", 0.0, 0.8333, 0.236], ["N", 1.0, 0.3333, 0.236], ["H", 0.3333, 1.0, 0.2578], ["H", 0.1667, 0.1667, 0.2578], ["H", 0.3333, 0.5, 0.2578], ["H", 0.5, 0.8333, 0.2578], ["H", 0.6667, 0.6667, 0.2578], ["H", 0.6667, 0.1667, 0.2578], ["H", 0.8333, 0.5, 0.2578], ["H", 0.0, 0.8333, 0.2578], ["H", 1.0, 0.3333, 0.2578], ["Be", 0.1405, 0.2663, 0.8183], ["O", 0.7036, 0.1646, 0.9152], ["O", 0.8415, 0.7301, 0.9616], ["Be", 0.0322, 0.3217, 0.8587], ["Be", 0.3323, 0.3286, 0.7264], ["Be", 0.0077, 0.6715, 0.6545], ["O", 0.8795, 0.2437, 0.8688], ["Be", 0.1304, 0.3654, 0.7546], ["Be", 0.7632, 0.6404, 0.9354], ["O", 0.1896, 0.9311, 0.7376], ["Si", 0.2805, 0.9985, 0.8429], ["Be", 0.1576, 0.6512, 0.9514], ["O", 0.1037, 0.4535, 0.7743], ["O", 0.287, 0.3641, 0.8106], ["Be", 0.8885, 0.5818, 0.7129], ["O", 0.0409, 0.0624, 0.7251], ["Be", 0.1211, 0.6156, 0.698], ["O", 0.3232, 0.1778, 0.7253], ["Be", 0.8587, 0.4625, 0.9418], ["O", 0.3336, 0.02, 0.9211], ["Si", 0.0981, 0.4904, 0.9051], ["O", 0.2833, 0.6481, 0.6377], ["Be", 0.3805, 0.8176, 0.7139], ["Be", 0.5877, 0.3948, 0.7068], ["O", 0.1776, 0.0422, 0.6832], ["Be", 0.5373, 0.929, 0.6658], ["Be", 0.7683, 0.3532, 0.8133], ["O", 0.8999, 0.9784, 0.8697], ["O", 0.8164, 0.2998, 0.6803], ["O", 0.4484, 0.101, 0.7655], ["O", 0.734, 0.3243, 0.961], ["Be", 0.5146, 0.6674, 0.7551], ["Si", 0.2048, 0.9427, 0.9436], ["O", 0.2203, 0.1891, 0.9194], ["O", 0.6585, 0.7454, 0.8625], ["Be", 0.3108, 0.1876, 0.6908], ["O", 0.5002, 0.9419, 0.7284], ["O", 0.4213, 0.6389, 0.92], ["Be", 0.3102, 0.8122, 0.6488], ["Be", 0.1757, 0.277, 0.9028], ["O", 0.8171, 0.1398, 0.963], ["Si", 0.0607, 0.4646, 0.8061], ["O", 0.6748, 0.6501, 0.6851], ["Si", 0.3808, 0.4158, 0.7831], ["O", 0.9935, 0.6233, 0.6862], ["O", 0.4839, 0.5818, 0.7797], ["Be", 0.8316, 0.3777, 0.6529], ["O", 0.5241, 0.4579, 0.6374], ["O", 0.8861, 0.8942, 0.6775], ["Be", 0.9095, 0.0304, 0.8067], ["O", 0.3961, 0.8026, 0.6802], ["O", 0.7141, 0.3494, 0.8791], ["O", 0.4625, 0.9402, 0.6385], ["O", 0.3532, 0.1153, 0.8172], ["Si", 0.5252, 0.5946, 0.7011], ["O", 0.508, 0.5328, 0.96], ["Si", 0.4767, 0.2025, 0.7946], ["Be", 0.0057, 0.191, 0.6488], ["O", 0.9989, 0.0259, 0.9617], ["Be", 0.1256, 0.4965, 0.6491], ["O", 0.1175, 0.4884, 0.8707], ["Si", 0.0587, 0.0784, 0.8589], ["Si", 0.7403, 0.9035, 0.8536], ["O", 0.2038, 0.3115, 0.9651], ["Si", 0.5498, 0.6729, 0.9408], ["O", 0.8635, 0.1864, 0.6372], ["O", 0.0509, 0.3346, 0.825], ["O", 0.4961, 0.4552, 0.7188], ["O", 0.6817, 0.3434, 0.6383], ["Be", 0.8324, 0.9963, 0.6919], ["O", 0.6274, 0.2494, 0.8068], ["O", 0.5381, 0.05, 0.9583], ["O", 0.9119, 0.4561, 0.8096], ["O", 0.462, 0.8913, 0.9078], ["O", 0.9694, 0.6661, 0.7387], ["O", 0.0538, 0.1044, 0.8242], ["Be", 0.662, 0.0299, 0.716], ["O", 0.9565, 0.1528, 0.6815], ["Si", 0.8027, 0.283, 0.8918], ["O", 0.1578, 0.7942, 0.6411], ["O", 0.2198, 0.7204, 0.7218], ["O", 0.1831, 0.7597, 0.7768], ["O", 0.7896, 0.0028, 0.725], ["Be", 0.322, 0.0696, 0.7459], ["O", 0.2459, 0.0783, 0.9654], ["O", 0.8645, 0.6917, 0.6422], ["O", 0.1157, 0.2386, 0.8718], ["O", 0.4058, 0.5562, 0.6768], ["Be", 0.7525, 0.3068, 0.7089], ["O", 0.5205, 0.7002, 0.7244], ["O", 0.9947, 0.5516, 0.9606], ["O", 0.3558, 0.7352, 0.8687], ["O", 0.5058, 0.2802, 0.9155], ["Be", 0.6346, 0.647, 0.8858], ["O", 0.678, 0.6942, 0.919], ["Si", 0.6331, 0.4078, 0.8999], ["O", 0.2427, 0.5783, 0.9654], ["O", 0.411, 0.0021, 0.8608], ["Be", 0.045, 0.0023, 0.6661], ["O", 0.6819, 0.1781, 0.7279], ["Be", 0.9499, 0.8802, 0.9487], ["Be", 0.8148, 0.1657, 0.67], ["Be", 0.1835, 0.7485, 0.8085], ["Be", 0.0741, 0.2094, 0.706], ["Si", 0.774, 0.7548, 0.6599], ["Be", 0.1571, 0.1585, 0.9516], ["Be", 0.2385, 0.4489, 0.9491], ["O", 0.2761, 0.3679, 0.7539], ["Si", 0.5233, 0.3186, 0.6484], ["Be", 0.3367, 0.6461, 0.6699], ["O", 0.2356, 0.3025, 0.6964], ["Be", 0.2263, 0.6215, 0.8529], ["Si", 0.1314, 0.7634, 0.7458], ["O", 0.685, 0.7946, 0.6385], ["O", 0.0379, 0.0701, 0.6374], ["O", 0.1861, 0.8467, 0.8305], ["O", 0.1833, 0.0406, 0.8627], ["Be", 0.3575, 0.7205, 0.9066], ["O", 0.1857, 0.6491, 0.9168], ["O", 0.0178, 0.2619, 0.7331], ["Be", 0.5471, 0.0816, 0.744], ["O", 0.6296, 0.9614, 0.8619], ["Si", 0.7021, 0.1686, 0.9499], ["O", 0.6835, 0.0116, 0.6803], ["O", 0.4688, 0.3335, 0.7808], ["O", 0.7406, 0.4425, 0.712], ["O", 0.5903, 0.4971, 0.8808], ["O", 0.0566, 0.8758, 0.9289], ["O", 0.1472, 0.3582, 0.6425], ["O", 0.6066, 0.809, 0.961], ["Si", 0.4717, 0.9041, 0.8724], ["O", 0.1741, 0.5261, 0.6818], ["O", 0.4907, 0.2874, 0.6824], ["O", 0.9823, 0.4967, 0.6385], ["O", 0.7746, 0.9348, 0.8203], ["Si", 0.9338, 0.0941, 0.7434], ["Be", 0.3543, 0.1766, 0.9167], ["Be", 0.2476, 0.4212, 0.6765], ["O", 0.3985, 0.1779, 0.6346], ["Be", 0.1499, 0.0212, 0.7167], ["O", 0.9284, 0.4114, 0.9131], ["O", 0.1618, 0.3975, 0.9184], ["O", 0.2169, 0.8209, 0.9624], ["Be", 0.4568, 0.9958, 0.9282], ["O", 0.7603, 0.5086, 0.9243], ["O", 0.9293, 0.0809, 0.7764], ["O", 0.181, 0.6124, 0.8212]]}, "structure_after_r2scan": {"lattice_angstrom": [[9.567, 5.524, 0.0], [-9.567, 5.524, 0.0], [0.0, 0.0, 46.734]], "sites_fractional": [["Ga", 0.9981, 0.4996, 0.5985], ["Ga", 0.1638, 0.8297, 0.6018], ["Ga", 0.0052, 0.0095, 0.6008], ["Ga", 0.1687, 0.3373, 0.6023], ["Ga", 0.3319, 0.6652, 0.5997], ["Ga", 0.3376, 0.1661, 0.5985], ["Ga", 0.5036, 0.4951, 0.6003], ["Ga", 0.669, 0.8292, 0.6006], ["Ga", 0.4958, 0.9957, 0.6011], ["Ga", 0.6682, 0.3339, 0.598], ["Ga", 0.8341, 0.6697, 0.6012], ["Ga", 0.833, 0.1659, 0.5994], ["N", 0.165, 0.6656, 0.5858], ["N", 0.3293, 0.9934, 0.5866], ["N", 0.1732, 0.1744, 0.5867], ["N", 0.3366, 0.4997, 0.588], ["N", 0.502, 0.8303, 0.5872], ["N", 0.5034, 0.3323, 0.5842], ["N", 0.6677, 0.6631, 0.5865], ["N", 0.8332, 0.9986, 0.5867], ["N", 0.6638, 0.1632, 0.5872], ["N", 0.8338, 0.504, 0.5864], ["N", 0.001, 0.8377, 0.5881], ["N", 0.0021, 0.3343, 0.5862], ["Ga", 0.1667, 0.6672, 0.5446], ["Ga", 0.3326, 0.9985, 0.545], ["Ga", 0.1678, 0.1684, 0.545], ["Ga", 0.3336, 0.4993, 0.5455], ["Ga", 0.5008, 0.8329, 0.5452], ["Ga", 0.5003, 0.3335, 0.5438], ["Ga", 0.667, 0.6659, 0.5449], ["Ga", 0.8333, 0.9993, 0.545], ["Ga", 0.6658, 0.1653, 0.5449], ["Ga", 0.8336, 0.5013, 0.5445], ["Ga", 0.0008, 0.8342, 0.5456], ["Ga", 0.0011, 0.3335, 0.5447], ["N", 0.0, 0.5, 0.5311], ["N", 0.1667, 0.8333, 0.5311], ["N", 0.0, 0.0, 0.5311], ["N", 0.1667, 0.3333, 0.5311], ["N", 0.3333, 0.6667, 0.5311], ["N", 0.3333, 0.1667, 0.5311], ["N", 0.5, 0.5, 0.5311], ["N", 0.6667, 0.8333, 0.5311], ["N", 0.5, 0.0, 0.5311], ["N", 0.6667, 0.3333, 0.5311], ["N", 0.8333, 0.6667, 0.5311], ["N", 0.8333, 0.1667, 0.5311], ["Ga", 0.0, 0.5, 0.4892], ["Ga", 0.1667, 0.8333, 0.4892], ["Ga", 0.0, 0.0, 0.4892], ["Ga", 0.1667, 0.3333, 0.4892], ["Ga", 0.3333, 0.6667, 0.4892], ["Ga", 0.3333, 0.1667, 0.4892], ["Ga", 0.5, 0.5, 0.4892], ["Ga", 0.6667, 0.8333, 0.4892], ["Ga", 0.5, 0.0, 0.4892], ["Ga", 0.6667, 0.3333, 0.4892], ["Ga", 0.8333, 0.6667, 0.4892], ["Ga", 0.8333, 0.1667, 0.4892], ["N", 0.1667, 0.6667, 0.4755], ["N", 0.3333, 1.0, 0.4755], ["N", 0.1667, 0.1667, 0.4755], ["N", 0.3333, 0.5, 0.4755], ["N", 0.5, 0.8333, 0.4755], ["N", 0.5, 0.3333, 0.4755], ["N", 0.6667, 0.6667, 0.4755], ["N", 0.8333, 1.0, 0.4755], ["N", 0.6667, 0.1667, 0.4755], ["N", 0.8333, 0.5, 0.4755], ["N", 0.0, 0.8333, 0.4755], ["N", 1.0, 0.3333, 0.4755], ["Ga", 0.1667, 0.6667, 0.4336], ["Ga", 0.3333, 1.0, 0.4336], ["Ga", 0.1667, 0.1667, 0.4336], ["Ga", 0.3333, 0.5, 0.4336], ["Ga", 0.5, 0.8333, 0.4336], ["Ga", 0.5, 0.3333, 0.4336], ["Ga", 0.6667, 0.6667, 0.4336], ["Ga", 0.8333, 1.0, 0.4336], ["Ga", 0.6667, 0.1667, 0.4336], ["Ga", 0.8333, 0.5, 0.4336], ["Ga", 0.0, 0.8333, 0.4336], ["Ga", 1.0, 0.3333, 0.4336], ["N", 0.0, 0.5, 0.4199], ["N", 0.1667, 0.8333, 0.4199], ["N", 0.0, 0.0, 0.4199], ["N", 0.1667, 0.3333, 0.4199], ["N", 0.3333, 0.6667, 0.4199], ["N", 0.3333, 0.1667, 0.4199], ["N", 0.5, 0.5, 0.4199], ["N", 0.6667, 0.8333, 0.4199], ["N", 0.5, 0.0, 0.4199], ["N", 0.6667, 0.3333, 0.4199], ["N", 0.8333, 0.6667, 0.4199], ["N", 0.8333, 0.1667, 0.4199], ["Ga", 0.0, 0.5, 0.3781], ["Ga", 0.1667, 0.8333, 0.3781], ["Ga", 0.0, 0.0, 0.3781], ["Ga", 0.1667, 0.3333, 0.3781], ["Ga", 0.3333, 0.6667, 0.3781], ["Ga", 0.3333, 0.1667, 0.3781], ["Ga", 0.5, 0.5, 0.3781], ["Ga", 0.6667, 0.8333, 0.3781], ["Ga", 0.5, 0.0, 0.3781], ["Ga", 0.6667, 0.3333, 0.3781], ["Ga", 0.8333, 0.6667, 0.3781], ["Ga", 0.8333, 0.1667, 0.3781], ["N", 0.1667, 0.6667, 0.3644], ["N", 0.3333, 1.0, 0.3644], ["N", 0.1667, 0.1667, 0.3644], ["N", 0.3333, 0.5, 0.3644], ["N", 0.5, 0.8333, 0.3644], ["N", 0.5, 0.3333, 0.3644], ["N", 0.6667, 0.6667, 0.3644], ["N", 0.8333, 1.0, 0.3644], ["N", 0.6667, 0.1667, 0.3644], ["N", 0.8333, 0.5, 0.3644], ["N", 0.0, 0.8333, 0.3644], ["N", 1.0, 0.3333, 0.3644], ["H", 0.3333, 1.0, 0.3426], ["H", 0.1667, 0.1667, 0.3426], ["H", 0.3333, 0.5, 0.3426], ["H", 0.5, 0.8333, 0.3426], ["H", 0.6667, 0.6667, 0.3426], ["H", 0.6667, 0.1667, 0.3426], ["H", 0.8333, 0.5, 0.3426], ["H", 0.0, 0.8333, 0.3426], ["H", 1.0, 0.3333, 0.3426], ["Ga", 0.9984, 0.5047, 0.9988], ["Ga", 0.1718, 0.8325, 0.0022], ["Ga", 0.9986, 0.005, 0.0008], ["Ga", 0.1698, 0.3333, 0.0024], ["Ga", 0.3245, 0.6568, 0.0004], ["Ga", 0.3247, 0.1592, 0.001], ["Ga", 0.5007, 0.5041, 0.9983], ["Ga", 0.6595, 0.83, 0.9985], ["Ga", 0.502, 0.0018, 0.9996], ["Ga", 0.6721, 0.3346, 0.9996], ["Ga", 0.8352, 0.6763, 0.9993], ["Ga", 0.8359, 0.1639, 0.0014], ["N", 0.1632, 0.6646, 0.0152], ["N", 0.3379, 0.0007, 0.0143], ["N", 0.1646, 0.1652, 0.0161], ["N", 0.337, 0.4998, 0.0151], ["N", 0.4918, 0.831, 0.0128], ["N", 0.4989, 0.3313, 0.0103], ["N", 0.6663, 0.6681, 0.0138], ["N", 0.827, 0.9938, 0.0142], ["N", 0.6672, 0.1669, 0.0141], ["N", 0.8311, 0.5053, 0.013], ["N", 0.0055, 0.8381, 0.0133], ["N", 0.0002, 0.3369, 0.0128], ["Ga", 0.1663, 0.6659, 0.056], ["Ga", 0.3347, 0.0, 0.0558], ["Ga", 0.1661, 0.1661, 0.0565], ["Ga", 0.3346, 0.5004, 0.0559], ["Ga", 0.499, 0.833, 0.0548], ["Ga", 0.5001, 0.3337, 0.0543], ["Ga", 0.6666, 0.6671, 0.055], ["Ga", 0.832, 0.9982, 0.0555], ["Ga", 0.6663, 0.1664, 0.0556], ["Ga", 0.8334, 0.5013, 0.0549], ["Ga", 0.0005, 0.8338, 0.0552], ["Ga", 0.0002, 0.3345, 0.0551], ["N", 0.0, 0.5, 0.0693], ["N", 0.1667, 0.8333, 0.0693], ["N", 0.0, 0.0, 0.0693], ["N", 0.1667, 0.3333, 0.0693], ["N", 0.3333, 0.6667, 0.0693], ["N", 0.3333, 0.1667, 0.0693], ["N", 0.5, 0.5, 0.0693], ["N", 0.6667, 0.8333, 0.0693], ["N", 0.5, 0.0, 0.0693], ["N", 0.6667, 0.3333, 0.0693], ["N", 0.8333, 0.6667, 0.0693], ["N", 0.8333, 0.1667, 0.0693], ["Ga", 0.0, 0.5, 0.1111], ["Ga", 0.1667, 0.8333, 0.1111], ["Ga", 0.0, 0.0, 0.1111], ["Ga", 0.1667, 0.3333, 0.1111], ["Ga", 0.3333, 0.6667, 0.1111], ["Ga", 0.3333, 0.1667, 0.1111], ["Ga", 0.5, 0.5, 0.1111], ["Ga", 0.6667, 0.8333, 0.1111], ["Ga", 0.5, 0.0, 0.1111], ["Ga", 0.6667, 0.3333, 0.1111], ["Ga", 0.8333, 0.6667, 0.1111], ["Ga", 0.8333, 0.1667, 0.1111], ["N", 0.1667, 0.6667, 0.1248], ["N", 0.3333, 1.0, 0.1248], ["N", 0.1667, 0.1667, 0.1248], ["N", 0.3333, 0.5, 0.1248], ["N", 0.5, 0.8333, 0.1248], ["N", 0.5, 0.3333, 0.1248], ["N", 0.6667, 0.6667, 0.1248], ["N", 0.8333, 1.0, 0.1248], ["N", 0.6667, 0.1667, 0.1248], ["N", 0.8333, 0.5, 0.1248], ["N", 0.0, 0.8333, 0.1248], ["N", 1.0, 0.3333, 0.1248], ["Ga", 0.1667, 0.6667, 0.1667], ["Ga", 0.3333, 1.0, 0.1667], ["Ga", 0.1667, 0.1667, 0.1667], ["Ga", 0.3333, 0.5, 0.1667], ["Ga", 0.5, 0.8333, 0.1667], ["Ga", 0.5, 0.3333, 0.1667], ["Ga", 0.6667, 0.6667, 0.1667], ["Ga", 0.8333, 1.0, 0.1667], ["Ga", 0.6667, 0.1667, 0.1667], ["Ga", 0.8333, 0.5, 0.1667], ["Ga", 0.0, 0.8333, 0.1667], ["Ga", 1.0, 0.3333, 0.1667], ["N", 0.0, 0.5, 0.1804], ["N", 0.1667, 0.8333, 0.1804], ["N", 0.0, 0.0, 0.1804], ["N", 0.1667, 0.3333, 0.1804], ["N", 0.3333, 0.6667, 0.1804], ["N", 0.3333, 0.1667, 0.1804], ["N", 0.5, 0.5, 0.1804], ["N", 0.6667, 0.8333, 0.1804], ["N", 0.5, 0.0, 0.1804], ["N", 0.6667, 0.3333, 0.1804], ["N", 0.8333, 0.6667, 0.1804], ["N", 0.8333, 0.1667, 0.1804], ["Ga", 0.0, 0.5, 0.2223], ["Ga", 0.1667, 0.8333, 0.2223], ["Ga", 0.0, 0.0, 0.2223], ["Ga", 0.1667, 0.3333, 0.2223], ["Ga", 0.3333, 0.6667, 0.2223], ["Ga", 0.3333, 0.1667, 0.2223], ["Ga", 0.5, 0.5, 0.2223], ["Ga", 0.6667, 0.8333, 0.2223], ["Ga", 0.5, 0.0, 0.2223], ["Ga", 0.6667, 0.3333, 0.2223], ["Ga", 0.8333, 0.6667, 0.2223], ["Ga", 0.8333, 0.1667, 0.2223], ["N", 0.1667, 0.6667, 0.236], ["N", 0.3333, 1.0, 0.236], ["N", 0.1667, 0.1667, 0.236], ["N", 0.3333, 0.5, 0.236], ["N", 0.5, 0.8333, 0.236], ["N", 0.5, 0.3333, 0.236], ["N", 0.6667, 0.6667, 0.236], ["N", 0.8333, 1.0, 0.236], ["N", 0.6667, 0.1667, 0.236], ["N", 0.8333, 0.5, 0.236], ["N", 0.0, 0.8333, 0.236], ["N", 1.0, 0.3333, 0.236], ["H", 0.3333, 1.0, 0.2578], ["H", 0.1667, 0.1667, 0.2578], ["H", 0.3333, 0.5, 0.2578], ["H", 0.5, 0.8333, 0.2578], ["H", 0.6667, 0.6667, 0.2578], ["H", 0.6667, 0.1667, 0.2578], ["H", 0.8333, 0.5, 0.2578], ["H", 0.0, 0.8333, 0.2578], ["H", 1.0, 0.3333, 0.2578], ["Be", 0.1365, 0.2706, 0.8182], ["O", 0.7015, 0.1678, 0.915], ["O", 0.8406, 0.7335, 0.9616], ["Be", 0.0286, 0.3256, 0.8584], ["Be", 0.3271, 0.3308, 0.7268], ["Be", 0.0036, 0.6738, 0.6551], ["O", 0.8764, 0.2468, 0.8686], ["Be", 0.1261, 0.3699, 0.7543], ["Be", 0.7632, 0.6455, 0.9351], ["O", 0.1836, 0.9336, 0.7378], ["Si", 0.2772, 0.0026, 0.8429], ["Be", 0.1556, 0.6535, 0.9513], ["O", 0.1001, 0.4581, 0.774], ["O", 0.2831, 0.3675, 0.8106], ["Be", 0.8831, 0.584, 0.7133], ["O", 0.0355, 0.0652, 0.7254], ["Be", 0.1149, 0.6157, 0.6988], ["O", 0.3178, 0.18, 0.7255], ["Be", 0.8572, 0.4659, 0.9417], ["O", 0.3321, 0.0239, 0.9211], ["Si", 0.0951, 0.4933, 0.9048], ["O", 0.2798, 0.6492, 0.6382], ["Be", 0.3741, 0.8194, 0.7144], ["Be", 0.5826, 0.3965, 0.7074], ["O", 0.1726, 0.0437, 0.6835], ["Be", 0.532, 0.9308, 0.6663], ["Be", 0.7647, 0.3589, 0.8127], ["O", 0.8968, 0.9832, 0.8696], ["O", 0.8143, 0.303, 0.6811], ["O", 0.4429, 0.103, 0.7656], ["O", 0.7336, 0.327, 0.961], ["Be", 0.5108, 0.6711, 0.7552], ["Si", 0.2034, 0.9453, 0.9434], ["O", 0.2187, 0.1937, 0.9192], ["O", 0.6559, 0.75, 0.8626], ["Be", 0.3056, 0.1893, 0.6911], ["O", 0.4944, 0.9433, 0.7289], ["O", 0.4198, 0.6423, 0.9199], ["Be", 0.3067, 0.8135, 0.6489], ["Be", 0.172, 0.2799, 0.9026], ["O", 0.8156, 0.1421, 0.9628], ["Si", 0.0569, 0.469, 0.8058], ["O", 0.6702, 0.6518, 0.6855], ["Si", 0.3766, 0.4194, 0.783], ["O", 0.9887, 0.6249, 0.6867], ["O", 0.4801, 0.5854, 0.7798], ["Be", 0.8289, 0.3811, 0.6537], ["O", 0.5207, 0.4585, 0.638], ["O", 0.8812, 0.8959, 0.6781], ["Be", 0.9052, 0.0363, 0.807], ["O", 0.3906, 0.8041, 0.6807], ["O", 0.7112, 0.3529, 0.8791], ["O", 0.4589, 0.9417, 0.6388], ["O", 0.3495, 0.1191, 0.8172], ["Si", 0.5207, 0.5967, 0.7014], ["O", 0.5081, 0.5365, 0.9597], ["Si", 0.4722, 0.2059, 0.7944], ["Be", 0.0013, 0.1928, 0.6491], ["O", 0.9983, 0.0288, 0.9618], ["Be", 0.1213, 0.4983, 0.6494], ["O", 0.1149, 0.4919, 0.8705], ["Si", 0.0553, 0.0826, 0.8586], ["Si", 0.7367, 0.9083, 0.8538], ["O", 0.2016, 0.3142, 0.9649], ["Si", 0.5488, 0.6764, 0.9405], ["O", 0.8595, 0.1886, 0.6376], ["O", 0.0469, 0.339, 0.8247], ["O", 0.4911, 0.4571, 0.7191], ["O", 0.6786, 0.3443, 0.6391], ["Be", 0.8273, 0.9983, 0.6924], ["O", 0.6235, 0.2537, 0.8064], ["O", 0.5369, 0.0533, 0.9583], ["O", 0.9089, 0.462, 0.8092], ["O", 0.458, 0.8938, 0.9078], ["O", 0.9633, 0.6688, 0.7391], ["O", 0.0501, 0.1086, 0.824], ["Be", 0.6561, 0.0317, 0.7164], ["O", 0.9514, 0.1544, 0.6817], ["Si", 0.7999, 0.2862, 0.8915], ["O", 0.1542, 0.7948, 0.6416], ["O", 0.2136, 0.7221, 0.7222], ["O", 0.1777, 0.7631, 0.777], ["O", 0.7845, 0.0056, 0.7254], ["Be", 0.3163, 0.0718, 0.7462], ["O", 0.2445, 0.0809, 0.9653], ["O", 0.86, 0.6932, 0.6428], ["O", 0.1124, 0.2425, 0.8716], ["O", 0.4012, 0.558, 0.6772], ["Be", 0.7492, 0.3095, 0.7096], ["O", 0.5162, 0.7033, 0.7244], ["O", 0.9928, 0.5545, 0.9607], ["O", 0.3516, 0.7381, 0.8686], ["O", 0.5036, 0.2838, 0.9158], ["Be", 0.6337, 0.6514, 0.8858], ["O", 0.678, 0.6994, 0.9188], ["Si", 0.6307, 0.4115, 0.9], ["O", 0.2406, 0.5805, 0.9653], ["O", 0.4068, 0.0057, 0.861], ["Be", 0.0399, 0.0038, 0.6666], ["O", 0.6767, 0.18, 0.7284], ["Be", 0.9482, 0.8834, 0.9486], ["Be", 0.8102, 0.1684, 0.6703], ["Be", 0.1789, 0.7521, 0.8087], ["Be", 0.0693, 0.2119, 0.7062], ["Si", 0.7698, 0.7565, 0.6604], ["Be", 0.1556, 0.1615, 0.9514], ["Be", 0.2353, 0.4511, 0.9488], ["O", 0.2711, 0.3714, 0.754], ["Si", 0.5197, 0.3193, 0.649], ["Be", 0.3319, 0.6478, 0.6704], ["O", 0.2305, 0.3047, 0.6967], ["Be", 0.2233, 0.6243, 0.8526], ["Si", 0.1254, 0.7662, 0.7461], ["O", 0.6812, 0.7966, 0.639], ["O", 0.0331, 0.0714, 0.6379], ["O", 0.1824, 0.8508, 0.8307], ["O", 0.1797, 0.0447, 0.8627], ["Be", 0.3547, 0.7227, 0.9065], ["O", 0.1829, 0.6516, 0.9167], ["O", 0.0126, 0.2653, 0.733], ["Be", 0.5418, 0.0831, 0.7445], ["O", 0.6256, 0.9654, 0.8623], ["Si", 0.7009, 0.1715, 0.9496], ["O", 0.6786, 0.0143, 0.6807], ["O", 0.4637, 0.3364, 0.7806], ["O", 0.7355, 0.4444, 0.7126], ["O", 0.5875, 0.5009, 0.881], ["O", 0.0549, 0.8785, 0.9289], ["O", 0.1428, 0.3599, 0.6429], ["O", 0.6046, 0.8109, 0.9612], ["Si", 0.4671, 0.907, 0.8724], ["O", 0.1691, 0.5278, 0.6822], ["O", 0.4865, 0.2885, 0.683], ["O", 0.9788, 0.4989, 0.639], ["O", 0.7702, 0.9408, 0.8205], ["Si", 0.929, 0.098, 0.7437], ["Be", 0.3521, 0.18, 0.9164], ["Be", 0.2432, 0.4229, 0.6769], ["O", 0.3951, 0.1787, 0.6353], ["Be", 0.1441, 0.0234, 0.717], ["O", 0.9256, 0.4142, 0.9129], ["O", 0.1579, 0.3999, 0.9183], ["O", 0.216, 0.8239, 0.9623], ["Be", 0.4554, 0.9999, 0.9281], ["O", 0.7579, 0.5118, 0.9245], ["O", 0.925, 0.0865, 0.7767], ["O", 0.1769, 0.6162, 0.8211]]}, "definitions": "The barrier for holes is the channel's valence edge less the insulator's, and that for electrons is the insulator's conduction edge less the channel's. By our own rule, the glass's valence edge passes over one filled level for every 20 anions, which in oxides usually puts it 0.2 to 0.7 eV under the highest, and with nitrogen can put it further. Its conduction edge passes over up to as many empty levels that are spread over fewer than ten atoms.", "run_times": ["r²SCAN and HSE06 on the channel's crystal (4 atoms): 11 s on 16 vCPUs (Intel Xeon).", "melt, quench and vibrations of the glass with PET-MAD, 6 runs (138 atoms): 3,272 to 3,628 s each on 4 vCPUs (AMD EPYC).", "r²SCAN relaxation of the glass in the DFT code, 6 runs (138 atoms): 117 to 315 s each on 16 vCPUs (AMD EPYC).", "levels of the glass in the DFT code, once with HSE06 and twice with dielectric-dependent PBE0, 6 runs (138 atoms): 166 to 280 s each on 16 vCPUs (AMD EPYC, Intel Xeon).", "melt and quench of the insulator on the channel with PET-MAD, 10 runs (315 atoms): 1,705 to 2,707 s each on 16 vCPUs (AMD EPYC).", "r²SCAN relaxation of the stack in the DFT code, 10 runs (405 atoms): 248 to 1,138 s each on 16 vCPUs (AMD EPYC, Intel Xeon)."]}